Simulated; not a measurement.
{"material": "amorphous SiO₂/largely crystalline HfO₂ with an oxide layer of 75% Th and 25% Al", "family": "dipole layers between amorphous silica and largely crystalline hafnia", "design": {"dopant": "Th", "codopant": "Al", "share": 25}, "added_cations_1e14_per_cm2": {"Al": 1.81, "Th": 5.44}, "method": "Learned potentials made this structure. NEP89 quenched the two films, and PET-MAD relaxed them, and then, with every mass set to 25 u, melted the middle of the stack at 5000 K, held it at 3200 K for 4.5 ps, cooled it to 1400 K in 9 ps and then to 100 K, and relaxed it. r²SCAN at 500 eV (PAW, Γ point, dipole correction) then relaxed it for up to 12 steps, towards 0.12 eV/Å. Atoms tagged 0 stayed where the potentials put them, and those tagged 2 moved as one body. The undoped stacks' and crystalline oxides' values were calculated beforehand in the DFT code, with the same PAW files. A threshold shift is the vacuum step of a blank, which is the same stack with a layer of HfO₂, less this stack's.", "check_against_measurements": "This method missed its check: for six elements, differences between mean shifts were 0.32 V off, where 0.25 was allowed and predicting no change gives 0.44. That supports a large change's direction, and not its size. The other quantities are unchecked. Measured with Al alone, in other stacks: +40 mV for each 10¹⁴/cm² (Suarez-Segovia et al., IEEE Electron Device Letters), and +0.12 V for 0.56 nm of its oxide (Zheng et al., IEEE Transactions on Electron Devices, 2022). No measured shift was compared for Th.", "limits": "There is no silicon channel, gate metal or fixed charge, and the layer was put at the interface by hand. The potentials have no explicit long-range electrostatics. PET-MAD's energies favour large dipoles more than r²SCAN's do, so it probably exaggerates differences between layers. The slab's free faces can set its gap. The melt's height is fixed by an assumed volume for each oxide, which the added thickness mostly repeats.", "note": "This is one small glass. Its step scatters from glass to glass by 0.6 to 1.2 V, depending on the layer, so only the mean of many is a prediction. A state's shares are as the DFT code divides it among the atoms, and another division would give other shares.", "zero_of_the_shifts": "The blank only adds HfO₂ to HfO₂, which should shift nothing, yet its vacuum step lies 0.26 ± 0.05 V from that of the stack with no layer, for an unknown cause. So the zero of these shifts is unsure by about that much, and those from the blank were mostly more negative than the measured ones. This layer's mean shift is negative from the blank and positive from the stack with no layer, so the calculation doesn't show which way it moves a threshold.", "threshold_shift_of_all_cells_V": {"mean": -0.252, "standard_error": 0.064, "cells": 127, "mean_from_the_stack_with_no_layer": 0.019}, "r2SCAN": {"vacuum_step_hafnia_less_silica_eV": -1.702, "slab_gap_eV": 3.988, "highest_filled_state_shares": {"O": 0.95, "Si": 0.02, "Hf": 0.01, "Al": 0.0, "Th": 0.02}, "lowest_empty_state_shares": {"O": 0.38, "Si": 0.0, "Hf": 0.62, "Al": 0.0, "Th": 0.0}, "threshold_shift_V": 0.182, "largest_force_left_eV_per_angstrom": 0.106, "dopants": {"Al": {"effective_coordination_number": 4.34, "oxygen_bond_angstrom": 1.821, "share_of_its_oxygens_on_Si": 0.33, "share_of_its_oxygens_on_Hf": 0.67}, "Th": {"effective_coordination_number": 5.22, "oxygen_bond_angstrom": 2.324, "share_of_its_oxygens_on_Si": 0.48, "share_of_its_oxygens_on_Hf": 0.4}}, "Si_O_Si_bridges": 40, "oxygens_on_one_Si": 16, "O_O_bonds": 0}, "structure_from_the_learned_potentials": {"cell_angstrom": [10.5, 10.5, 30.0], "elements": "O Si O Si O O O Si O O Si Si O O Si Si O Si O Si O O O O O O Si O O Si Si O Si O O O O O O O O O Si O Si Si Si Si O O O O O O O O Si Si O O O O Si Si O O Si O O O O Si O O Hf O Hf O O O O O O O Hf Hf O Hf O O O O O O O O O O O Hf O Hf O O O Hf Hf O Hf O Hf O O O O Hf O O O O O Hf Hf Hf O Hf O Hf O O O O O Hf Hf O Hf Hf Hf O Hf O Hf O O O O O Al O O O Th Th O Th O O O O O Th Al Th O Th O", "tags": "10011010111001110001011000111001110010000001100101111000100010110011111012112111111111122212211122222221211122212221212122211111222121122221112211111111111111111111111", "positions_angstrom": [[5.6, 2.8, 12.579], [8.084, 5.656, 6.884], [2.458, 1.23, 8.081], [1.357, 1.214, 12.174], [6.181, 9.1, 11.365], [4.621, 7.228, 5.79], [3.92, 6.079, 10.245], [8.967, 0.831, 7.469], [3.808, 9.653, 12.91], [6.057, 0.105, 13.614], [2.782, 6.175, 11.451], [7.81, 8.662, 7.086], [7.625, 8.585, 8.719], [8.342, 6.222, 10.961], [5.393, 9.237, 12.857], [7.035, 9.421, 9.993], [8.011, 5.58, 8.513], [2.859, 3.557, 6.052], [8.404, 7.239, 6.558], [0.881, 3.793, 11.077], [5.014, 1.647, 7.527], [5.626, 7.968, 13.769], [2.062, 3.151, 10.14], [6.356, 9.006, 6.454], [0.539, 3.223, 8.249], [4.599, 8.04, 8.253], [6.791, 2.508, 11.518], [10.034, 4.344, 10.353], [5.162, 8.187, 17.183], [5.016, 5.669, 6.204], [3.93, 6.607, 8.679], [8.14, 1.566, 14.675], [1.221, 7.408, 9.458], [3.468, 6.532, 12.82], [9.648, 1.973, 6.52], [4.716, 5.544, 7.781], [0.552, 0.188, 11.196], [10.43, 6.488, 9.237], [6.643, 5.344, 6.12], [5.637, 10.237, 9.043], [2.336, 6.854, 8.437], [2.965, 3.714, 7.663], [6.07, 1.26, 8.674], [6.166, 2.171, 10.037], [10.307, 7.492, 17.359], [10.417, 3.417, 6.73], [4.815, 8.59, 6.724], [7.7, 0.521, 13.51], [9.85, 0.458, 8.763], [8.674, 9.641, 10.554], [7.633, 6.977, 15.395], [2.902, 1.582, 11.89], [1.74, 7.309, 10.982], [3.967, 4.629, 5.457], [7.546, 1.38, 8.027], [0.984, 8.976, 9.328], [9.352, 2.142, 15.652], [3.644, 0.997, 6.938], [3.87, 9.921, 6.508], [9.304, 4.615, 6.5], [6.768, 5.517, 13.01], [1.226, 3.705, 5.748], [9.172, 5.612, 9.71], [8.111, 5.176, 12.224], [8.76, 9.914, 6.681], [3.258, 1.998, 5.692], [10.237, 9.988, 9.978], [10.199, 3.34, 14.938], [7.826, 3.741, 11.513], [10.4, 6.56, 16.063], [8.528, 9.661, 13.605], [2.073, 2.758, 8.615], [8.783, 8.028, 17.657], [3.258, 8.954, 22.722], [1.534, 3.579, 19.054], [8.608, 7.514, 20.77], [1.506, 7.84, 23.007], [1.542, 7.52, 20.94], [0.522, 1.687, 18.663], [10.415, 0.982, 16.036], [3.02, 10.007, 18.54], [8.409, 4.837, 20.697], [4.907, 2.285, 20.941], [4.881, 10.351, 20.456], [3.246, 1.035, 20.409], [3.307, 6.07, 20.356], [1.619, 10.302, 20.748], [10.257, 10.427, 24.11], [8.505, 4.024, 24.536], [5.004, 4.024, 24.543], [0.933, 8.239, 13.829], [8.508, 1.218, 24.485], [1.508, 9.278, 24.534], [4.951, 7.578, 20.872], [5.106, 5.071, 20.183], [10.184, 4.361, 18.98], [10.256, 8.954, 22.721], [8.505, 9.276, 24.536], [5.006, 6.467, 24.486], [3.258, 5.174, 24.112], [10.253, 1.177, 22.525], [3.258, 10.423, 24.113], [1.503, 6.468, 24.479], [8.548, 1.982, 20.511], [1.502, 1.22, 24.482], [10.416, 0.95, 20.386], [10.208, 5.88, 20.497], [1.514, 2.363, 20.876], [6.756, 10.425, 24.112], [3.259, 3.704, 22.721], [8.504, 2.589, 23.01], [1.546, 4.988, 20.646], [6.752, 3.705, 22.723], [3.258, 1.177, 22.53], [5.007, 9.275, 24.539], [3.146, 8.105, 16.76], [6.751, 6.428, 22.53], [1.552, 0.555, 13.67], [6.754, 8.956, 22.72], [9.939, 9.627, 19.588], [10.256, 6.426, 22.526], [8.505, 7.84, 23.01], [6.755, 5.173, 24.114], [5.088, 8.775, 19.253], [3.086, 4.866, 18.661], [1.436, 8.79, 19.425], [2.966, 6.513, 15.711], [8.356, 3.497, 18.788], [1.509, 4.026, 24.536], [3.257, 6.427, 22.528], [5.01, 1.218, 24.488], [7.093, 9.952, 19.42], [8.507, 6.465, 24.48], [6.789, 6.765, 17.091], [6.81, 6.034, 20.442], [10.257, 3.702, 22.721], [5.006, 7.837, 23.011], [1.508, 2.588, 23.009], [10.257, 5.174, 24.109], [3.22, 7.576, 18.909], [6.546, 1.173, 20.379], [5.463, 5.36, 16.476], [5.005, 2.587, 23.013], [6.755, 1.179, 22.528], [9.389, 5.532, 13.177], [4.074, 2.033, 16.161], [8.649, 2.761, 17.003], [6.75, 7.55, 19.062], [8.372, 8.682, 19.348], [1.047, 8.616, 17.301], [7.31, 5.166, 18.366], [3.164, 2.192, 18.764], [5.017, 5.864, 14.179], [1.97, 1.077, 16.809], [0.234, 6.954, 18.847], [1.338, 4.74, 15.045], [7.687, 1.248, 12.05], [2.896, 9.645, 15.516], [1.699, 3.486, 16.894], [3.255, 3.897, 14.258], [0.502, 2.624, 12.144], [4.752, 3.604, 17.78], [2.244, 9.397, 13.842], [4.071, 1.753, 13.721], [6.502, 2.468, 18.831], [9.35, 7.648, 14.031], [1.765, 4.93, 11.826]]}, "structure_after_r2SCAN": {"cell_angstrom": [10.5, 10.5, 30.0], "elements": "O Si O Si O O O Si O O Si Si O O Si Si O Si O Si O O O O O O Si O O Si Si O Si O O O O O O O O O Si O Si Si Si Si O O O O O O O O Si Si O O O O Si Si O O Si O O O O Si O O Hf O Hf O O O O O O O Hf Hf O Hf O O O O O O O O O O O Hf O Hf O O O Hf Hf O Hf O Hf O O O O Hf O O O O O Hf Hf Hf O Hf O Hf O O O O O Hf Hf O Hf Hf Hf O Hf O Hf O O O O O Al O O O Th Th O Th O O O O O Th Al Th O Th O", "tags": "10011010111001110001011000111001110010000001100101111000100010110011111012112111111111122212211122222221211122212221212122211111222121122221112211111111111111111111111", "positions_angstrom": [[5.669, 2.792, 12.596], [8.084, 5.656, 6.884], [2.458, 1.23, 8.081], [1.401, 1.098, 12.14], [6.148, 8.903, 11.276], [4.621, 7.228, 5.79], [3.915, 6.048, 10.236], [8.967, 0.831, 7.469], [3.777, 9.375, 12.768], [6.001, -0.189, 13.53], [2.767, 6.141, 11.433], [7.81, 8.662, 7.086], [7.625, 8.585, 8.719], [8.418, 6.078, 11.02], [5.355, 8.939, 12.763], [7.008, 9.392, 9.976], [8.011, 5.58, 8.513], [2.859, 3.557, 6.052], [8.404, 7.239, 6.558], [0.902, 3.74, 11.073], [5.014, 1.647, 7.527], [5.628, 7.653, 13.636], [2.094, 3.131, 10.14], [6.356, 9.006, 6.454], [0.539, 3.223, 8.249], [4.599, 8.04, 8.253], [6.804, 2.407, 11.501], [10.077, 4.283, 10.311], [5.165, 7.674, 17.022], [5.016, 5.669, 6.204], [3.93, 6.607, 8.679], [8.048, 1.23, 14.571], [1.222, 7.411, 9.451], [3.455, 6.437, 12.811], [9.648, 1.973, 6.52], [4.716, 5.544, 7.781], [0.488, 0.138, 11.217], [10.43, 6.488, 9.237], [6.643, 5.344, 6.12], [5.637, 10.237, 9.043], [2.336, 6.854, 8.437], [2.965, 3.714, 7.663], [6.07, 1.26, 8.674], [6.134, 2.182, 10.026], [10.325, 6.971, 17.206], [10.417, 3.417, 6.73], [4.815, 8.59, 6.724], [7.625, 0.225, 13.38], [9.85, 0.458, 8.763], [8.656, 9.61, 10.528], [7.636, 6.672, 15.292], [2.931, 1.381, 11.754], [1.749, 7.295, 10.972], [3.967, 4.629, 5.457], [7.546, 1.38, 8.027], [0.984, 8.976, 9.328], [9.315, 1.702, 15.524], [3.644, 0.997, 6.938], [3.87, 9.921, 6.508], [9.304, 4.615, 6.5], [6.988, 5.308, 13.038], [1.226, 3.705, 5.748], [9.199, 5.57, 9.697], [8.287, 4.922, 12.216], [8.76, 9.914, 6.681], [3.258, 1.998, 5.692], [10.205, 9.961, 9.965], [10.151, 2.886, 14.809], [7.974, 3.512, 11.483], [10.402, 6.098, 15.87], [8.458, 9.373, 13.416], [2.073, 2.758, 8.615], [8.808, 7.484, 17.537], [3.27, 8.328, 22.543], [1.54, 3.055, 18.847], [8.629, 6.936, 20.593], [1.518, 7.214, 22.829], [1.556, 6.939, 20.762], [0.531, 1.136, 18.487], [10.323, 0.477, 15.857], [2.978, 9.504, 18.361], [8.397, 4.275, 20.523], [4.904, 1.698, 20.772], [4.877, 9.794, 20.246], [3.242, 0.488, 20.193], [3.299, 5.519, 20.164], [1.627, 9.744, 20.588], [10.269, 9.801, 23.932], [8.517, 3.399, 24.358], [5.016, 3.398, 24.365], [0.847, 8.092, 13.686], [8.52, 0.593, 24.307], [1.52, 8.653, 24.356], [4.969, 6.997, 20.699], [5.089, 4.5, 20.032], [10.174, 3.801, 18.827], [10.268, 8.328, 22.542], [8.517, 8.65, 24.358], [5.018, 5.841, 24.308], [3.27, 4.548, 23.934], [10.265, 0.551, 22.347], [3.27, 9.798, 23.934], [1.515, 5.842, 24.301], [8.553, 1.421, 20.375], [1.514, 0.594, 24.304], [10.427, 0.392, 20.204], [10.215, 5.308, 20.31], [1.528, 1.795, 20.692], [6.768, 9.799, 23.934], [3.271, 3.079, 22.543], [8.516, 1.963, 22.832], [1.56, 4.42, 20.461], [6.764, 3.08, 22.544], [3.27, 0.552, 22.352], [5.019, 8.649, 24.361], [3.142, 7.652, 16.592], [6.763, 5.802, 22.352], [1.67, 0.408, 13.636], [6.766, 8.33, 22.542], [9.946, 9.066, 19.45], [10.268, 5.801, 22.348], [8.517, 7.214, 22.832], [6.767, 4.548, 23.936], [5.109, 8.209, 19.091], [3.099, 4.36, 18.458], [1.454, 8.25, 19.267], [2.929, 6.073, 15.56], [8.324, 2.96, 18.674], [1.521, 3.4, 24.358], [3.269, 5.802, 22.35], [5.022, 0.592, 24.31], [7.116, 9.386, 19.277], [8.52, 5.84, 24.302], [6.786, 6.267, 16.924], [6.789, 5.458, 20.255], [10.269, 3.077, 22.542], [5.018, 7.212, 22.833], [1.52, 1.963, 22.83], [10.269, 4.548, 23.931], [3.238, 7.062, 18.739], [6.547, 0.605, 20.2], [5.5, 4.865, 16.214], [5.017, 1.961, 22.834], [6.767, 0.554, 22.35], [9.619, 5.201, 13.121], [4.056, 1.595, 15.949], [8.637, 2.283, 16.889], [6.763, 6.999, 18.903], [8.391, 8.129, 19.203], [1.038, 8.113, 17.147], [7.241, 4.6, 18.204], [3.191, 1.693, 18.563], [5.035, 5.47, 13.974], [1.895, 0.607, 16.602], [0.28, 6.377, 18.659], [1.26, 4.339, 14.823], [7.553, 1.029, 11.959], [2.88, 9.213, 15.376], [1.665, 2.98, 16.7], [3.289, 3.607, 14.092], [0.618, 2.563, 12.171], [4.762, 3.102, 17.562], [2.24, 9.135, 13.698], [4.128, 1.52, 13.587], [6.498, 1.901, 18.664], [9.298, 7.383, 13.912], [1.749, 4.902, 11.817]]}, "run_times": ["melt and quench of 2 cells with the learned potential PET-MAD, 64 runs (167 atoms): 3,600 to 5,682 s each on 4 vCPUs (AMD EPYC).", "r²SCAN relaxation, 127 runs (167 atoms): 162 to 1,112 s each on 16 vCPUs (AMD EPYC, Intel Xeon).", "HSE06 single point, 4 runs (167 atoms): 688 to 862 s each on 16 vCPUs (AMD EPYC, Intel Xeon)."]}